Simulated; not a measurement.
{"formula": "SrSnF4", "space_group": "P4/nmm", "property": "one free layer's structure and bands, and the energy to peel it off the crystal", "method": {"name": "r²SCAN+rVV10, with HSE06 for the gap that is marked so", "program": "dft", "known_error": "In our tests its exfoliation energies lay within the wide scatter of measurements for three crystals and 35% under the one measurement for a fourth, the gaps of 11 monolayers were on average a fifth narrower than tunnelling spectra give on a substrate (which itself narrows them), and the ionisation energies of three dichalcogenides were within 0.15 eV of the usual values on a substrate, so that with the narrow gaps their affinities came out 0.4 to 0.6 eV too large, while wide-gap BN's ionisation energy was 1.5 eV too small. Those tests were all without HSE06."}, "notes": ["The layer's other figures leave out spin–orbit coupling.", "The layer was relaxed with about 14 Å of vacuum between its images, keeping its symmetry, and wasn't tested for distortions or unstable vibrations. Its cell is converged to about 0.3% by its stress, with any steps made between relaxations in fixed cells.", "The space group and the ground state are the bulk crystal's, as are the sizes of the errors in the later notes, though their warnings about the method hold for the layer too.", "The remaining notes are on the crystal's structure and ground state.", "The gap of a halide in r²SCAN+rVV10 is typically 25 to 35% too narrow, by our tests."], "caution": "Some of these results are doubtful; see the notes after them.", "values": {"exfoliation_energy_meV_per_Å2": 20.5, "exfoliation_energy_meV_per_atom": 31, "layer_band_gap_eV": 4.47, "layer_gap_is_direct": false, "layer_least_direct_gap_eV": 4.88, "layer_valence_top_at": "M", "layer_conduction_bottom_at": "X", "layer_band_gap_hse06_eV": 5.04, "layer_band_gap_with_spin_orbit_eV": 4.46, "layer_ionisation_energy_eV": 6.0, "layer_electron_affinity_eV": 1.53, "layer_magnetic_order": "none", "layer_thickness_between_outermost_nuclei_Å": 7.66, "layer_strain_when_freed_percent": 0.0, "layer_spacing_in_the_crystal_Å": 10.27, "shortest_contact_between_layers_Å": 3.95}, "structure": {"free_layer": {"layer_group_in_its_standard_setting": "p4/nmm", "cell": {"a": 4.232, "b": 4.232, "gamma": 90.0}, "columns": ["element", "x", "y", "height_Å"], "atoms": [["Sr", 0.5, 0.5, -1.256], ["Sr", 0.0, 0.0, 1.256], ["Sn", 0.0, 0.0, -3.832], ["Sn", 0.5, 0.5, 3.832], ["F", 0.0, 0.5, -3.121], ["F", 0.5, 0.0, -3.121], ["F", 0.0, 0.0, -1.765], ["F", 0.0, 0.5, 0.0], ["F", 0.5, 0.0, 0.0], ["F", 0.5, 0.5, 1.765], ["F", 0.0, 0.5, 3.121], ["F", 0.5, 0.0, 3.121]], "relaxed_in": "r²SCAN+rVV10"}, "bulk_crystal": {"origin_choice": 2, "cell": {"a": 4.232, "c": 10.268}, "sites": [["Sr", "2c", 0.25, 0.25, 0.1224], ["Sn", "2c", 0.25, 0.25, 0.628], ["F", "2a", 0.75, 0.25, 0], ["F", "2c", 0.25, 0.25, 0.8291], ["F", "4f", 0.75, 0.25, 0.303]], "relaxed_in": "r²SCAN+rVV10", "starting_structure": "a calculated one from the Materials Cloud three-dimensional crystals database, as copied in the data set Massive Atomic Diversity"}}, "ground_state": {"method": "r²SCAN+rVV10", "program": "dft", "energy_above_hull_meV_per_atom": 15, "magnetic_order": "none"}, "notes_on_the_results": {"notes": ["Where the edges lie is less sure than the gap, since other valleys may come close.", "In HSE06, by the DFT code, at the same positions and without spin–orbit coupling, the layer's gap is 5.04 eV, indirect by 0.48 eV. The crystal's gap in HSE06 is 4.29 eV.", "In the DFT code's r²SCAN+rVV10, the layer's gap is 4.46 eV with spin–orbit coupling and 4.47 eV without.", "The shortest contact between the crystal's layers is Sn–F, which may be partly a chemical bond, unlike those in the van der Waals crystals of our tests.", "The remaining notes are on the crystal's structure and ground state.", "Learned potentials relaxed some other structures of this formula and put them higher, and DFT didn't calculate them, so one may still be lower."]}, "run_times": {"this_property": ["r²SCAN+rVV10 single point, 5 runs (12 atoms): from 10 s to 32 s (both of those: 108 k-points) on 4 vCPUs (Intel Xeon), summing to 83 s.", "r²SCAN+rVV10 relaxation in a fixed cell, 2 runs (12 atoms, 36 k-points, cell with vacuum): 41 s (4 steps) and 2.1 min (5 steps) on 4 vCPUs (Intel Xeon).", "r²SCAN+rVV10 single point with band energies, 2 runs (12 atoms, bands at 38 k-points, cell with vacuum): 5 s (36 k-points) and 14 s (32 k-points) on 16 vCPUs (AMD EPYC).", "r²SCAN+rVV10 single point with band energies, 2 runs (12 atoms, bands at 18 k-points, cell with vacuum): 11 s (32 k-points) and 15 s (36 k-points) on 4 vCPUs (AMD EPYC).", "HSE06 single point with band energies, 2 runs (12 atoms): 13 s (36 k-points, bands at 1 k-point) and 34 s (25 k-points, bands at 3 k-points, cell with vacuum) on 16 vCPUs (AMD EPYC).", "r²SCAN+rVV10+SOC single point with band energies (12 atoms, 25 k-points, bands at 11 k-points, cell with vacuum): 23 s on 16 vCPUs (AMD EPYC).", "Together these used 42 vCPU-minutes."]}}